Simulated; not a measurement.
{"material": "amorphous SiO₂/largely crystalline HfO₂ with an oxide layer of 50% Sc and 50% V", "family": "dipole layers between amorphous silica and largely crystalline hafnia", "design": {"dopant": "Sc", "codopant": "V", "share": 50}, "added_cations_1e14_per_cm2": {"Sc": 3.63, "V": 3.63}, "method": "Learned potentials made this structure. NEP89 quenched the two films, and PET-MAD relaxed them, and then, with every mass set to 25 u, melted the middle of the stack at 5000 K, held it at 3200 K for 4.5 ps, cooled it to 1400 K in 9 ps and then to 100 K, and relaxed it. r²SCAN at 500 eV (PAW, Γ point, dipole correction) then relaxed it for up to 12 steps, towards 0.12 eV/Å. Atoms tagged 0 stayed where the potentials put them, and those tagged 2 moved as one body. The undoped stacks' and crystalline oxides' values were calculated beforehand in the DFT code, with the same PAW files. A threshold shift is the vacuum step of a blank, which is the same stack with a layer of HfO₂, less this stack's.", "check_against_measurements": "This method missed its check: for six elements, differences between mean shifts were 0.32 V off, where 0.25 was allowed and predicting no change gives 0.44. That supports a large change's direction, and not its size. The other quantities are unchecked. Measured with Sc alone, in other stacks: −0.05 V for a whole film of its oxide, with fixed charge taken out (Adachi et al., ECS Transactions 11(4), 157, 2007). No measured shift was compared for V.", "limits": "There is no silicon channel, gate metal or fixed charge, and the layer was put at the interface by hand. The potentials have no explicit long-range electrostatics. PET-MAD's energies favour large dipoles more than r²SCAN's do, so it probably exaggerates differences between layers. The slab's free faces can set its gap. The melt's height is fixed by an assumed volume for each oxide, which the added thickness mostly repeats.", "note": "This is one small glass. Its step scatters from glass to glass by 0.6 to 1.2 V, depending on the layer, so only the mean of many is a prediction. A state's shares are as the DFT code divides it among the atoms, and another division would give other shares.", "zero_of_the_shifts": "The blank only adds HfO₂ to HfO₂, which should shift nothing, yet its vacuum step lies 0.26 ± 0.05 V from that of the stack with no layer, for an unknown cause. So the zero of these shifts is unsure by about that much, and those from the blank were mostly more negative than the measured ones. This layer's mean shift is negative from the blank and positive from the stack with no layer, so the calculation doesn't show which way it moves a threshold.", "threshold_shift_of_all_cells_V": {"mean": -0.174, "standard_error": 0.071, "cells": 126, "mean_from_the_stack_with_no_layer": 0.092}, "r2SCAN": {"vacuum_step_hafnia_less_silica_eV": -0.089, "slab_gap_eV": 1.009, "highest_filled_state_shares": {"O": 0.94, "Si": 0.0, "Hf": 0.05, "V": 0.0, "Sc": 0.01}, "lowest_empty_state_shares": {"O": 0.26, "Si": 0.0, "Hf": 0.01, "V": 0.71, "Sc": 0.01}, "threshold_shift_V": -1.606, "largest_force_left_eV_per_angstrom": 0.058, "dopants": {"Sc": {"effective_coordination_number": 5.5, "oxygen_bond_angstrom": 2.118, "share_of_its_oxygens_on_Si": 0.42, "share_of_its_oxygens_on_Hf": 0.47}, "V": {"effective_coordination_number": 4.16, "oxygen_bond_angstrom": 1.756, "share_of_its_oxygens_on_Si": 0.12, "share_of_its_oxygens_on_Hf": 0.5}}, "Si_O_Si_bridges": 43, "oxygens_on_one_Si": 10, "O_O_bonds": 0}, "structure_from_the_learned_potentials": {"cell_angstrom": [10.5, 10.5, 29.0], "elements": "O O O O O Si Si O O O O O O O Si O O Si O O O Si Si Si Si O O Si O O O Si O Si O O O O O O O Si O O O Si O Si O O Si Si O O Si O Si O O Si Si O O O Si O Si O O Si O Si O O O O Hf Hf O Hf Hf O O O O O O O O Hf O O Hf Hf O Hf O Hf Hf O O O Hf O Hf Hf O Hf O Hf O O O O Hf O Hf Hf O Hf O Hf O Hf O O O O O O O O O O O O O O O Hf Hf Hf O O O O O O O O O V O Sc O O V O O V O Sc V Sc Sc O O O", "tags": "000100001100000111100001011101001111100100100110101111101101001110011110211212212211111222212122211111211222112122121222111211122212112221212112111111111111111111111111", "positions_angstrom": [[8.595, 2.858, 5.087], [7.49, 2.323, 7.397], [4.572, 2.184, 7.682], [4.619, 6.413, 11.347], [8.938, 7.068, 8.338], [7.246, 3.088, 5.988], [4.482, 1.883, 6.092], [7.182, 4.684, 6.271], [7.906, 3.228, 11.559], [5.442, 10.3, 8.711], [0.291, 10.341, 7.752], [3.583, 8.041, 5.635], [9.866, 8.601, 6.045], [5.073, 6.066, 6.199], [10.054, 2.414, 5.689], [10.373, 7.997, 18.316], [2.253, 5.376, 11.962], [4.981, 1.363, 9.041], [3.546, 0.816, 9.697], [5.875, 2.416, 5.408], [7.478, 7.368, 6.237], [3.532, 6.531, 6.239], [8.811, 2.454, 8.319], [4.27, 7.975, 11.738], [6.568, 6.095, 6.774], [8.841, 3.775, 9.173], [3.835, 8.703, 10.347], [4.903, 3.104, 13.352], [2.935, 6.519, 7.76], [3.445, 4.703, 9.705], [10.207, 0.818, 5.351], [3.209, 9.513, 6.223], [4.423, 3.876, 12.012], [9.098, 10.109, 11.69], [5.989, 8.913, 16.262], [10.296, 0.138, 12.639], [9.002, 1.165, 9.223], [2.65, 5.409, 5.425], [6.499, 6.269, 8.395], [6.014, 2.029, 10.116], [4.184, 0.282, 5.847], [2.167, 3.931, 5.966], [1.138, 5.872, 9.645], [8.343, 9.506, 7.864], [10.048, 2.59, 7.299], [7.71, 6.729, 9.385], [6.014, 2.051, 12.828], [9.527, 10.202, 8.761], [8.153, 5.684, 10.522], [0.786, 3.398, 5.263], [3.722, 5.082, 11.244], [6.976, 7.631, 16.515], [9.711, 9.576, 10.262], [3.126, 7.969, 12.836], [0.78, 5.67, 11.241], [2.064, 4.099, 7.601], [3.928, 9.784, 9.165], [7.433, 6.599, 12.983], [1.741, 9.798, 5.627], [8.803, 4.234, 10.698], [8.673, 8.107, 7.069], [3.147, 9.31, 7.825], [0.216, 6.81, 12.226], [5.682, 8.556, 12.331], [7.124, 7.884, 12.029], [3.262, 2.797, 5.562], [2.335, 5.307, 8.672], [7.211, 7.9, 10.394], [7.823, 0.601, 11.566], [6.92, 1.94, 11.486], [8.45, 8.803, 12.505], [0.245, 10.005, 6.161], [3.873, 2.727, 23.846], [7.149, 0.992, 18.211], [10.131, 0.933, 18.283], [1.432, 2.726, 23.907], [8.688, 1.084, 19.707], [2.581, 4.476, 23.481], [9.081, 7.976, 21.892], [0.959, 9.719, 18.657], [10.493, 6.225, 22.382], [9.122, 9.731, 23.843], [2.438, 2.864, 19.5], [0.351, 3.309, 16.159], [2.626, 4.534, 14.524], [0.659, 8.523, 14.33], [0.212, 5.858, 14.751], [9.121, 2.73, 23.845], [6.68, 2.728, 23.9], [2.58, 0.976, 23.48], [6.361, 0.978, 22.082], [7.751, 2.99, 19.39], [7.827, 4.478, 23.474], [3.898, 4.55, 19.689], [1.432, 9.724, 23.905], [10.494, 2.728, 22.376], [9.084, 0.984, 21.889], [0.79, 2.66, 18.372], [3.588, 1.047, 19.804], [4.941, 6.187, 20.284], [2.118, 0.899, 17.89], [5.92, 6.314, 16.267], [2.58, 7.975, 23.482], [4.945, 8.021, 18.368], [3.996, 8.181, 16.586], [5.243, 6.228, 22.372], [6.357, 4.478, 22.083], [7.828, 7.977, 23.474], [3.652, 2.209, 13.939], [3.673, 1.006, 16.473], [3.833, 0.978, 21.895], [2.453, 9.774, 20.016], [6.681, 6.228, 23.898], [3.874, 9.73, 23.852], [8.878, 7.868, 19.71], [3.832, 7.982, 21.896], [3.623, 7.911, 19.854], [7.83, 0.978, 23.472], [1.109, 0.977, 22.091], [10.496, 9.726, 22.376], [10.294, 6.3, 20.291], [8.958, 4.585, 19.805], [4.554, 0.367, 18.136], [5.243, 2.728, 22.374], [10.222, 2.647, 20.185], [10.266, 9.742, 20.261], [4.852, 2.673, 20.259], [1.107, 4.478, 22.095], [1.434, 6.225, 23.913], [3.876, 6.228, 23.849], [2.463, 6.25, 20.029], [6.682, 9.729, 23.9], [10.471, 4.548, 18.393], [5.046, 9.772, 20.284], [9.078, 4.484, 21.89], [3.83, 4.482, 21.892], [9.122, 6.227, 23.854], [7.774, 9.688, 19.92], [1.109, 7.972, 22.094], [6.258, 9.664, 18.579], [5.242, 9.729, 22.377], [4.035, 4.814, 16.309], [7.627, 8.112, 17.923], [6.359, 7.979, 22.084], [5.487, 2.003, 16.426], [7.514, 3.615, 16.798], [2.871, 5.211, 17.817], [8.123, 7.179, 15.429], [3.43, 9.769, 15.652], [1.572, 1.044, 14.855], [8.584, 4.237, 14.457], [6.495, 2.75, 17.671], [9.631, 10.452, 15.251], [1.109, 6.309, 18.622], [2.409, 8.162, 17.985], [2.913, 2.95, 16.338], [10.225, 4.175, 14.826], [7.847, 6.152, 19.635], [3.342, 6.658, 15.493], [2.14, 2.888, 14.682], [10.284, 4.386, 11.311], [2.031, 6.761, 13.885], [0.395, 10.303, 14.316], [7.004, 5.461, 14.664], [9.488, 7.346, 13.849], [5.144, 4.049, 17.985], [0.632, 3.278, 13.659], [5.377, 4.208, 14.466]]}, "structure_after_r2SCAN": {"cell_angstrom": [10.5, 10.5, 29.0], "elements": "O O O O O Si Si O O O O O O O Si O O Si O O O Si Si Si Si O O Si O O O Si O Si O O O O O O O Si O O O Si O Si O O Si Si O O Si O Si O O Si Si O O O Si O Si O O Si O Si O O O O Hf Hf O Hf Hf O O O O O O O O Hf O O Hf Hf O Hf O Hf Hf O O O Hf O Hf Hf O Hf O Hf O O O O Hf O Hf Hf O Hf O Hf O Hf O O O O O O O O O O O O O O O Hf Hf Hf O O O O O O O O O V O Sc O O V O O V O Sc V Sc Sc O O O", "tags": "000100001100000111100001011101001111100100100110101111101101001110011110211212212211111222212122211111211222112122121222111211122212112221212112111111111111111111111111", "positions_angstrom": [[8.595, 2.858, 5.087], [7.49, 2.323, 7.397], [4.572, 2.184, 7.682], [4.627, 6.333, 11.458], [8.938, 7.068, 8.338], [7.246, 3.088, 5.988], [4.482, 1.883, 6.092], [7.182, 4.684, 6.271], [7.923, 3.178, 11.505], [5.498, 10.299, 8.596], [0.291, 10.341, 7.752], [3.583, 8.041, 5.635], [9.866, 8.601, 6.045], [5.073, 6.066, 6.199], [10.054, 2.414, 5.689], [10.296, 8.097, 18.007], [2.201, 5.44, 11.902], [5.017, 1.335, 9.006], [3.639, 0.732, 9.717], [5.875, 2.416, 5.408], [7.478, 7.368, 6.237], [3.532, 6.531, 6.239], [8.811, 2.454, 8.319], [4.321, 7.941, 11.68], [6.568, 6.095, 6.774], [8.856, 3.789, 9.144], [4.052, 8.565, 10.202], [4.874, 3.039, 13.287], [2.935, 6.519, 7.76], [3.442, 4.729, 9.702], [10.207, 0.818, 5.351], [3.209, 9.513, 6.223], [4.27, 3.748, 11.958], [9.077, 10.094, 11.652], [5.929, 8.824, 15.82], [10.275, 0.192, 12.551], [9.011, 1.166, 9.219], [2.65, 5.409, 5.425], [6.499, 6.269, 8.395], [6.049, 2.027, 10.048], [4.184, 0.282, 5.847], [2.167, 3.931, 5.966], [1.103, 5.876, 9.578], [8.343, 9.506, 7.864], [10.048, 2.59, 7.299], [7.706, 6.73, 9.382], [5.997, 2.011, 12.748], [9.527, 10.202, 8.761], [8.084, 5.652, 10.5], [0.786, 3.398, 5.263], [3.677, 5.05, 11.261], [6.875, 7.6, 16.31], [9.703, 9.546, 10.238], [3.06, 8.121, 12.617], [0.736, 5.728, 11.171], [2.064, 4.099, 7.601], [4.025, 9.732, 9.118], [7.524, 6.575, 12.955], [1.741, 9.798, 5.627], [8.784, 4.232, 10.673], [8.673, 8.107, 7.069], [3.147, 9.31, 7.825], [0.176, 6.906, 12.097], [5.703, 8.501, 12.343], [7.148, 7.848, 12.033], [3.262, 2.797, 5.562], [2.335, 5.307, 8.672], [7.229, 7.904, 10.392], [7.786, 0.552, 11.496], [6.924, 1.91, 11.431], [8.444, 8.816, 12.497], [0.245, 10.005, 6.161], [3.781, 2.821, 23.528], [7.138, 1.079, 17.897], [10.102, 1.023, 17.95], [1.34, 2.82, 23.589], [8.67, 1.143, 19.382], [2.489, 4.57, 23.163], [8.989, 8.07, 21.575], [0.908, 9.807, 18.351], [10.401, 6.319, 22.065], [9.03, 9.825, 23.525], [2.372, 2.961, 19.233], [0.41, 3.316, 15.868], [2.69, 4.508, 14.327], [0.615, 8.557, 14.229], [0.191, 5.844, 14.539], [9.029, 2.824, 23.527], [6.588, 2.822, 23.582], [2.488, 1.07, 23.162], [6.269, 1.072, 21.764], [7.693, 3.115, 18.962], [7.735, 4.572, 23.156], [3.834, 4.632, 19.416], [1.34, 9.818, 23.588], [10.402, 2.822, 22.059], [8.992, 1.078, 21.571], [0.772, 2.737, 18.073], [3.524, 1.132, 19.499], [4.864, 6.284, 19.948], [2.101, 0.972, 17.625], [5.833, 6.266, 16.116], [2.488, 8.069, 23.165], [4.889, 8.153, 18.052], [3.936, 8.263, 16.282], [5.15, 6.322, 22.055], [6.265, 4.572, 21.765], [7.736, 8.071, 23.157], [3.691, 2.129, 13.979], [3.667, 1.089, 16.183], [3.741, 1.072, 21.577], [2.383, 9.847, 19.71], [6.589, 6.322, 23.58], [3.782, 9.824, 23.534], [8.798, 7.948, 19.398], [3.74, 8.076, 21.578], [3.553, 7.99, 19.541], [7.738, 1.072, 23.154], [1.017, 1.071, 21.773], [10.404, 9.82, 22.058], [10.208, 6.382, 19.96], [8.936, 4.686, 19.476], [4.534, 0.468, 17.836], [5.151, 2.822, 22.056], [10.134, 2.743, 19.856], [10.18, 9.876, 19.926], [4.79, 2.75, 19.943], [1.015, 4.572, 21.777], [1.342, 6.319, 23.595], [3.784, 6.322, 23.531], [2.37, 6.358, 19.747], [6.589, 9.823, 23.583], [10.45, 4.629, 18.05], [4.968, 9.877, 19.977], [8.986, 4.578, 21.572], [3.738, 4.576, 21.575], [9.03, 6.321, 23.536], [7.708, 9.787, 19.649], [1.017, 8.066, 21.776], [6.203, 9.788, 18.325], [5.15, 9.823, 22.059], [4.031, 4.919, 16.067], [7.513, 8.23, 17.662], [6.266, 8.073, 21.766], [5.502, 2.1, 16.178], [7.422, 3.862, 16.396], [2.875, 5.336, 17.555], [8.12, 7.014, 15.403], [3.393, 9.852, 15.362], [1.522, 1.087, 14.722], [8.642, 4.082, 14.111], [6.497, 2.904, 17.385], [9.605, 10.496, 15.148], [1.054, 6.409, 18.311], [2.337, 8.228, 17.674], [2.854, 3.03, 16.24], [10.248, 4.158, 14.525], [7.793, 6.221, 19.247], [3.289, 6.725, 15.2], [2.118, 2.933, 14.579], [10.254, 4.438, 11.284], [1.945, 6.956, 13.673], [0.367, 10.34, 14.212], [7.088, 5.225, 14.758], [9.4, 7.324, 13.804], [5.139, 4.106, 17.73], [0.723, 3.285, 13.407], [5.379, 4.203, 14.305]]}, "run_times": ["melt and quench of 2 cells with the learned potential PET-MAD, 64 runs (168 atoms): 1,994 to 5,073 s each on 4 vCPUs (AMD EPYC, Intel Xeon).", "r²SCAN relaxation, 128 runs (168 atoms): 128 to 999 s each on 16 vCPUs (AMD EPYC, Intel Xeon).", "HSE06 single point, 4 runs (168 atoms): 721 to 1,553 s each on 16 vCPUs (AMD EPYC, Intel Xeon)."]}